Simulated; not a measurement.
{"material": "Pa-3 PdSb₂(100) on P6₃/mmc VP(10-10)", "family": "joints between two conductors", "design": {"substrate": "VP", "film": "PdSb2", "fit": 1}, "method": "One abrupt interface between two stoichiometric slabs in vacuum, at 0 K, with the film strained to the substrate. Indices are on the axes of each space group's standard setting. Each crystal was relaxed beforehand in r²SCAN+rVV10 in VASP. The learned potential PET-MAD ranked its faces and endings, and with D3 chose the arrangement, and but for magnetic metals and some other magnets set the film's thinning and inner displacements and each slab's far face, which DFT holds as they are. r²SCAN+rVV10 in our DFT code (PAW, 480 eV, dipole correction) relaxed up to 6 Å on each side of the interface, and the same atoms of each slab alone, for up to three pairs of endings. The values are those of the pair with the highest work of separation less the cost of its two cuts, which is the potential's less what the bare slabs gain in DFT.", "check_against_measurements": {"summary": "The works were compared with published values for 30 pairs. The 6 pairs of solid elements, whose values rest on estimated surface energies, were 0.27 J/m² off (root mean square), but the 24 of a metal on a carbide, nitride or boride, mostly measured as liquid drops and then raised by 28% (the median by which the solid metals' calculated surface energies exceed their liquids' measured surface tensions), were 1.3 J/m² too high on average, and their differences hardly beat predicting none (1.15 against 1.26 J/m²). The work functions of 41 faces, nearly all of elements, were 0.31 eV off, and 0.11 eV too low on average. Works between other compounds, and the distance, are unchecked. About a fifth of the library was added after this comparison: most of its magnets, ordered alloys and semimetals, every crystal of over 24 atoms, and those with Pr, Nd or a noble gas.", "properties": {"work of separation": {"bar": "missed, with an error in a change of 1.18 J/m², against a bar of 0.45 and 1.44 for predicting no change", "least_change_taken_as_resolved": "1.45 J/m²"}, "contact potential": {"bar": "missed, with an error in a change of 0.41 eV, against a bar of 0.30 and 0.82 for predicting no change", "least_change_taken_as_resolved": "0.45 eV"}}}, "warnings": ["Nothing tests how far the two crystals would react in time, or whether this interface could be grown. Other faces, endings or oxygen contents can give very different values."], "substrate": {"formula": "VP", "space_group": "P6_3/mmc", "lattice_lengths_A": [3.137, 3.137, 6.195], "face": "(10-10)", "cells_in_the_ending": 1, "outer_planes_before_relaxing": "P, V₂ at 0.9 Å, P at 1.8 Å, P at 2.7 Å", "on_the_relaxed_bare_face": "each element's outermost atom lies at a depth of 0.0 Å for P and 1.0 Å for V", "bare_work_function_eV": 4.9}, "film": {"formula": "PdSb2", "space_group": "Pa-3", "lattice_lengths_A": [6.495, 6.495, 6.495], "face": "(100)", "cells_in_the_ending": 1, "outer_planes_before_relaxing": "Sb₂, Pd₂ at 0.8 Å, Sb₂ at 1.6 Å", "on_the_relaxed_bare_face": "each element's outermost atom lies at a depth of 0.0 Å for Sb and 1.2 Å for Pd", "note": "The lattice lengths are the unstrained crystal's, and the bare levels the strained film's.", "bare_work_function_eV": 4.86}, "fit": "1 cell of PdSb₂(100) on 2 of VP(10-10), with [001] along [0001], in 38.9 Å² and 64 atoms; the film is strained by −3.4% and −4.6% in the plane and +3.8% along its normal", "values": {"work_of_separation_J_per_m2": 1.21, "shortest_distance_across_A": 2.54, "contact_potential_eV": -0.04}, "standard_errors": {}, "definitions": {"work_of_separation_J_per_m2": "The energy to part the interface into two relaxed slabs, with the film still strained.", "shortest_distance_across_A": "The shortest distance between an atom of the substrate and one of the film.", "contact_potential_eV": "The film's work function less the substrate's, on the bare faces that join."}, "search": ["the learned potential PET-MAD, with D3's dispersion, relaxed 32 placings, and has a work of separation of 1.41 J/m² for this one", "VP ends, before relaxing and in one cell of its face, in P, V₂ at 0.9 Å, P at 1.8 Å, P at 2.7 Å", "PdSb₂ ends, before relaxing and in one cell of its face, in Sb₂, Pd₂ at 0.8 Å, Sb₂ at 1.6 Å"], "other_endings": [], "bonding": "shortest distance across 2.54 Å (Pd–P, the film's atom first); contacts within 1.17 times their covalent radii and 0.7 Å of both atoms' shortest: Pd–P 2.6 per nm² at 2.54 Å, Sb–P 2.6 per nm² at 2.56 Å, Sb–V 7.7 per nm² at 2.69–3.09 Å", "structure": {"cell_A": [[0.0, 6.195, 0.0], [-6.275, 0.0, 0.0], [0.0, 0.0, 40.32]], "symbols": "P V V P P V V P P V V P P V V P P V V P P V V P P V V P P V V P P V V P P V V P Sb Sb Pd Pd Sb Sb Sb Sb Pd Pd Sb Sb Sb Sb Pd Pd Sb Sb Sb Sb Pd Pd Sb Sb", "substrate_atoms": 40, "positions_from_the_learned_potential_A": [[-1.57, 1.55, 7.03], [-3.14, 0.1, 8.1], [-3.14, 2.99, 8.1], [-1.57, 4.65, 8.78], [-3.14, 1.55, 9.86], [-1.57, 6.17, 10.7], [-1.57, 3.12, 10.7], [-0.0, 4.65, 11.6], [-1.57, 1.55, 12.49], [-3.14, 0.0, 13.4], [-3.14, 3.1, 13.4], [-1.57, 4.65, 14.3], [-3.14, 1.55, 15.2], [-1.56, 0.02, 16.09], [-1.57, 3.08, 16.1], [-0.01, 4.64, 16.97], [-1.55, 1.52, 17.96], [-3.12, 6.14, 18.72], [-3.07, 3.14, 18.66], [-1.58, 4.71, 19.82], [-4.71, 1.55, 7.03], [-0.0, 0.1, 8.1], [-0.0, 2.99, 8.1], [-4.71, 4.65, 8.78], [-6.27, 1.55, 9.86], [-4.71, 6.17, 10.7], [-4.71, 3.12, 10.7], [-3.14, 4.65, 11.6], [-4.71, 1.55, 12.49], [-6.27, 0.0, 13.4], [-6.27, 3.1, 13.4], [-4.71, 4.65, 14.3], [-6.27, 1.55, 15.2], [-4.72, 0.01, 16.1], [-4.7, 3.09, 16.1], [-3.12, 4.67, 16.94], [-4.71, 1.57, 17.98], [-6.25, 6.14, 18.72], [-0.08, 3.15, 18.73], [-4.71, 4.56, 19.38], [-1.68, 0.15, 33.29], [-0.29, 3.26, 33.28], [-5.73, 5.51, 32.11], [-2.51, 2.4, 32.11], [-3.27, 4.82, 31.45], [-4.97, 1.73, 31.45], [-1.78, 1.55, 29.78], [-0.18, 4.65, 29.78], [-5.68, 2.31, 28.89], [-2.55, 5.41, 28.89], [-3.32, 3.06, 27.97], [-4.92, 6.16, 27.96], [-1.8, 6.16, 26.43], [-0.19, 3.09, 26.46], [-5.69, 5.42, 25.51], [-2.54, 2.33, 25.51], [-3.32, 4.67, 24.57], [-4.91, 1.59, 24.66], [-1.73, 1.5, 23.09], [-0.19, 4.7, 23.05], [-5.72, 2.37, 22.27], [-2.54, 5.36, 22.1], [-3.36, 2.94, 21.32], [-4.95, 0.12, 21.26]], "relaxed_positions_A": [[-1.57, 1.55, 7.03], [-3.14, 0.1, 8.1], [-3.14, 2.99, 8.1], [-1.57, 4.65, 8.78], [-3.14, 1.55, 9.86], [-1.57, 6.17, 10.7], [-1.57, 3.12, 10.7], [-0.0, 4.65, 11.6], [-1.57, 1.55, 12.49], [-3.14, 0.0, 13.4], [-3.14, 3.1, 13.4], [-1.57, 4.65, 14.3], [-3.14, 1.55, 15.2], [-1.58, 0.02, 16.1], [-1.57, 3.09, 16.12], [-0.01, 4.66, 16.98], [-1.57, 1.53, 17.94], [-3.12, 6.16, 18.76], [-3.1, 3.13, 18.72], [-1.6, 4.71, 19.86], [-4.71, 1.55, 7.03], [-0.0, 0.1, 8.1], [-0.0, 2.99, 8.1], [-4.71, 4.65, 8.78], [-6.27, 1.55, 9.86], [-4.71, 6.17, 10.7], [-4.71, 3.12, 10.7], [-3.14, 4.65, 11.6], [-4.71, 1.55, 12.49], [-6.27, 0.0, 13.4], [-6.27, 3.1, 13.4], [-4.71, 4.65, 14.3], [-6.27, 1.55, 15.2], [-4.71, 0.02, 16.12], [-4.71, 3.09, 16.12], [-3.13, 4.67, 16.98], [-4.72, 1.56, 17.98], [-6.27, 6.16, 18.76], [-0.07, 3.14, 18.74], [-4.73, 4.58, 19.41], [-1.67, 0.07, 33.32], [-0.29, 3.17, 33.31], [-5.72, 5.42, 32.14], [-2.51, 2.32, 32.15], [-3.26, 4.74, 31.49], [-4.97, 1.65, 31.49], [-1.77, 1.47, 29.81], [-0.18, 4.57, 29.81], [-5.68, 2.23, 28.92], [-2.55, 5.32, 28.92], [-3.32, 2.98, 28.0], [-4.91, 6.08, 28.0], [-1.79, 6.07, 26.47], [-0.19, 2.99, 26.5], [-5.68, 5.32, 25.56], [-2.55, 2.23, 25.56], [-3.3, 4.58, 24.63], [-4.94, 1.48, 24.73], [-1.75, 1.48, 23.14], [-0.14, 4.69, 23.08], [-5.73, 2.34, 22.34], [-2.5, 5.33, 22.15], [-3.37, 2.92, 21.38], [-4.89, 0.12, 21.28]], "largest_force_eV_per_A": 0.022}, "run_times": ["structure search with the learned potential PET-MAD and D3 (64 atoms): 171 s on 16 vCPUs (AMD EPYC).", "r²SCAN+rVV10 relaxation of a slab in our DFT code, 3 runs (24 to 64 atoms): 93 to 341 s each on 16 vCPUs (Intel Xeon).", "r²SCAN+rVV10 single point of a slab in our DFT code, 3 runs (24 to 64 atoms): 55 to 180 s each on 16 vCPUs (Intel Xeon)."]}